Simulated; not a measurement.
{"formula": "YMnF5", "space_group": "C2/c", "property": "magnetic ordering temperature, exchange couplings and magnons", "method": {"name": "r²SCAN+U (U = 1.7 eV on Mn) fit to collinear orders' energies, with a classical Monte Carlo", "program": "The DFT code and UppASD 6.0.2", "known_error": "On oxides and fluorides with a U it was mostly too low, and came within a quarter of the measured ordering temperature for 7 of 9 in our first test but only 1 of 11 in a second, where it gave 0.1 to 2 times the measured one, and it was far too high for a ferromagnetic iodide."}, "notes": ["These values belong to the calculated collinear order, which may well not be the real one, and another order would have others.", "The couplings are from the energies of collinear orders, with the relaxed crystal held. 15 runs were made, in cells of up to 28 atoms. The k-meshes have 24 to 48 points.", "The Curie–Weiss temperature is much rougher than an ordering temperature, and can have the wrong sign where couplings compete.", "A coupling's neighbours are the number of such pairs that an atom of its first site has, on average.", "With the same couplings, quantum spins S would have mean-field and Curie–Weiss temperatures (S + 1)/S times as large as these classical ones.", "With a U the couplings and magnons may still be too strong. Classical spins order too low, which can hide that in the temperature.", "The remaining notes are on the crystal's structure and ground state.", "In our tests on five chlorides and bromides, the gap in r²SCAN with a U was up to 1.5 eV too narrow. We have tested no fluoride, whose gap may be several eV too narrow.", "r²SCAN+U can choose the wrong magnetic order, or give one to a crystal that really has none."], "caution": "Some of these results are doubtful; see the notes after them.", "values": {"neel_temperature_K": null, "mean_field_temperature_K": 23, "curie_weiss_temperature_K": -23, "model_keeps_the_order": true, "magnon_bandwidth_meV": 2.3, "fastest_magnon_speed_km_per_s": 1.4, "mean_spins_with_what_they_induce_μB": {"Mn": 5.0}, "chief_couplings": [{"pair": "Mn–Mn", "distance_Å": 3.8, "neighbours": 2, "spins": "opposed", "J_meV": -2.97}, {"pair": "Mn–Mn", "distance_Å": 7.59, "neighbours": 2, "spins": "parallel", "J_meV": -0.02}]}, "structure": {"cell": {"a": 9.132, "b": 6.852, "c": 7.591, "beta": 113.96}, "sites": [["Y", "4e", 0, 0.4493, 0.25], ["Mn", "4a", 0, 0, 0], ["F", "4e", 0, 0.1238, 0.25], ["F", "8f", 0.009, 0.3187, 0.963], ["F", "8f", 0.245, 0.0287, 0.6288]], "relaxed_in": "r²SCAN+U (U = 1.7 eV on Mn)", "starting_structure": "a calculated one from the Alexandria database"}, "ground_state": {"method": "r²SCAN+U", "program": "dft", "energy_above_hull_meV_per_atom": 70, "magnetic_order": "antiferromagnetic"}, "notes_on_the_results": {"notes": ["They are fitted to E = −Σ J e·e over pairs of unit vectors, so a positive J favours parallel spins. There are 6 couplings, out to 7.6 Å, which take in those of longer bonds. Of the couplings, 4 are too small to tell from none, and taken as none. The fit misses the energies by 0.02 meV per spin, where those energies span 6.0 meV per spin.", "All of one atom's couplings add up to: Mn +5.91 meV. In such a sum each counts as positive where it favours this order. In the model, parallel spins lie 5.9 meV per spin above this order, with the structure held.", "In the model this order is stable against every small turn, so no spiral, canting or other order lies lower.", "In a classical Monte Carlo (UppASD) it orders at 0.71 K, against 23 K in mean field. Its couplings of over a twentieth of the strongest join the spins only into chains. The Monte Carlo's figure then rests on what little holds the order together, and on the shape of the sample that was simulated, so it isn't given as a value. Whether and where the real crystal orders would also depend on quantum fluctuations and on the anisotropy, which is left out.", "The magnons are from linear spin-wave theory without anisotropy. The long waves' speed in the slowest direction couldn't be settled."]}, "run_times": {"this_property": ["r²SCAN+U single point, 2 runs (14 atoms, 48 k-points, spin-polarised): 13 to 15 s each on 4 vCPUs (AMD EPYC).", "r²SCAN+U single point, 13 runs (28 atoms, spin-polarised): from 10 s (24 k-points) to 21 s (30 k-points) on 16 vCPUs, summing to 3.3 min.", "UppASD, classical Heisenberg Monte Carlo temperature scan with the model's ground state and spin waves (2 spins and 4 couplings per cell, supercells of some thousands of spins): 32 s on 16 vCPUs (Intel Xeon).", "Together these used 63 vCPU-minutes."]}}